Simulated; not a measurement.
{"formula": "K2SrNpBr8", "space_group": "P2/m", "property": "refractive index and optical absorption", "method": {"name": "r²SCAN+rVV10 by independent particles, moved to HSE06's gap, without excitons, local fields, phonons or spin–orbit coupling", "program": "dft", "known_error": "We have no test on magnets, and in our tests on 54 other crystals with direct gaps over 1.2 eV, it missed the refractive index measured below the gap by 3% on average."}, "notes": ["In a magnet one shift for all transitions is crude, and those within an ion's own shell, which colour many such crystals, are missing. With Np, spin–orbit coupling could lower the edge by anything from almost nothing to about 1.2 eV, and no value from this spectrum is corrected for that. If p, d or f levels of Np form a band edge, spin–orbit coupling mixes them, which can brighten a weak or forbidden transition, though not one that parity forbids, and can shrink the spread between polarisations. r²SCAN+rVV10 misplaces the f levels of Np, so the transitions from or to them are unreliable.", "Spin–orbit coupling, which is left out, splits a partly filled f shell, and may change the gap and this spectrum markedly.", "The onsets share the error of HSE06's gap. We have no test on such magnets, and in our tests on four magnetic dioxides of actinides HSE06 missed the measured gap by 0.3 eV on average.", "Coordinates of k are in the reciprocal axes of the conventional cell.", "The remaining notes are on the crystal's structure and ground state.", "A partly filled 5f shell has several states in r²SCAN, and a calculation can end in one that is up to 0.1 eV per atom above the lowest, with another gap and another ranking of the magnetic orders.", "The ground state's moments on neptunium are the spins alone, without the orbital moments that spin–orbit coupling brings. The real moments on neptunium, and their order, may be quite different, or they may vanish.", "r²SCAN puts the filled 5f levels of neptunium too high and the empty ones too low, so the real gap may be much wider than r²SCAN's, as it was by 1.5 to 2 eV in our tests of three dioxides.", "r²SCAN+rVV10 can choose the wrong magnetic order, or give one to a crystal that really has none."], "caution": "The crystal's structure or ground state is in some doubt; see the notes after the results.", "structure": {"cell": {"a": 6.614, "b": 9.052, "c": 7.597, "beta": 90.42}, "sites": [["K", "2i", 0, 0.2491, 0], ["Sr", "1g", 0.5, 0, 0.5], ["Np", "1h", 0.5, 0.5, 0.5], ["Br", "2m", 0.2511, 0, 0.1817], ["Br", "2n", 0.2854, 0.5, 0.1896], ["Br", "4o", 0.2541, 0.2767, 0.6305]], "relaxed_in": "r²SCAN+rVV10", "starting_structure": "a calculated one from the Alexandria database"}, "values": {"refractive_index_at_long_wavelengths": 1.75, "electronic_permittivity": 3.06, "refractive_index_at_589_nm": 1.81, "refractive_index_at_589_nm_by_polarisation": {"at 36° from a": 1.79, "along b": 1.82, "at 36° from c": 1.83}, "birefringence_at_long_wavelengths": 0.044, "birefringence_at_589_nm": 0.039, "abbe_number": null, "onset_of_direct_absorption_at_1_per_μm_eV": 2.43, "onset_above_band_gap_eV": 0.02, "onset_of_direct_absorption_at_10_per_μm_eV": 5.05, "direct_absorption_at_589_nm_per_μm": 0, "efficiency_of_an_ideal_solar_cell_0.5_μm_thick_by_direct_absorption_percent": 10.5}, "ground_state": {"method": "r²SCAN+rVV10", "program": "dft", "energy_above_hull_meV_per_atom": 89, "magnetic_order": "ferromagnetic", "kind_of_order_is_decided_in_this_method": false}, "notes_on_the_results": {"notes": ["Every transition is moved up by 0.99 eV, which makes the least direct gap 2.42 eV, as in HSE06. That is also its band gap, to within 0.02 eV.", "The transition across r²SCAN+rVV10's least direct gap, at a point near k = (0.2, 0.5, 0), is forbidden or nearly so: its Kane energy 2|p|²/m is under 0.01 eV. No transition at that point up to 3.0 eV higher has a mean Kane energy of 1 eV.", "Some polarisation reaches 1 per μm at 2.42 eV, and at 2.82 eV all of them do, a spread of 0.40 eV. The first polarisation lies at 29° from a and the last at 40° from a, 11° apart. In between, the strongest absorption falls back to 0.42 per μm, at 2.70 eV.", "Up to 9 eV, the mean ε₂, smoothed by 0.1 eV, has 5 peaks, of which the lowest in energy and the most prominent are 0.61 at 3.4 eV, 0.53 at 4.3 eV, 2.8 at 5.7 eV and 2.8 at 7.8 eV.", "The mean index rises by 0.0504 from 656 to 486 nm, for an Abbe number of 16.1, which doesn't count, since the crystal absorbs at or near those wavelengths.", "Sunlight (AM1.5G) offers 7.4 mA/cm² above the band gap of 2.41 eV, of which a film 500 nm thick on a mirror, with no reflection at its front, absorbs 5.4. With only the radiative loss of a perfect absorber with that gap, a film's efficiency would be 10.5%.", "The remaining notes are on the crystal's structure and ground state.", "The magnetic order is undecided, since the lowest states are too close to rank with confidence."]}, "run_times": {"this_property": ["HSE06 single point with band energies, 2 runs (12 atoms, 16 k-points, bands at 7 k-points, spin-polarised): 5.1 to 5.9 min each on 16 vCPUs (Intel Xeon).", "PBEsol+U single point, 2 runs (12 atoms, 8 k-points, spin-polarised): 18 s to 1.9 min each on 4 vCPUs (Intel Xeon).", "PBEsol+U search for the lowest filling of the orbitals (12 atoms, 8 k-points, spin-polarised, light settings): 4.5 min on 4 vCPUs (Intel Xeon).", "r²SCAN+rVV10 single point with independent-particle optics, 2 runs (12 atoms, 96 k-points, spin-polarised): 2.5 min (1 k-point for the optics, 39 empty bands) and 20 min (94 empty bands, k·p interpolation between the k-points) on 16 vCPUs (Intel Xeon).", "Together these used 9.3 vCPU-hours."]}}